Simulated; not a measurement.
{"formula": "Nd2O2(O2)", "space_group": "C2/m", "property": "electronic permittivity and Born charges", "method": {"name": "HSE06 perturbation theory, with the ions held, on the structure from r²SCAN", "program": "our DFT code", "known_error": "In our tests of HSE06 on 19 crystals without moments, the electronic permittivity was typically 2% from the measured one, and at worst 35% too low, but no tested crystal had 4f in the core."}, "notes": ["The indices and the reflectance, at normal incidence, hold well below the gap and above the vibrations, and the polarisability is by Clausius and Mossotti's relation. A single permittivity is a mean over directions, and the single index and the reflectance follow from the mean electronic permittivity. The principal indices are listed lowest first, and the birefringence is their spread.", "Tensors have x along a and y in the plane of a and b, and a Born tensor is that of the atom at its site's listed position, with a row for each direction of the field. An element's sites are numbered in the structure's order.", "The structure's stability wasn't tested in HSE06.", "The remaining notes are on the crystal's structure and ground state.", "Nd is calculated as trivalent, with its 4f electrons held in the core, so their moment and levels are left out. Its PAW file is pslibrary's, regenerated with an added f projector that was set by agreement with VASP.", "The gap in r²SCAN is usually too narrow, but the 4f levels that are left out, above all Pr's and Tb's, can really lie inside a wide gap, and make the real one narrower still."], "structure": {"cell": {"a": 6.719, "b": 4.035, "c": 6.518, "beta": 97.93}, "sites": [["Nd", "4i", 0.1984, 0, 0.2311], ["O", "4i", 0.1525, 0, 0.8583], ["O", "4i", 0.4226, 0, 0.5714]], "relaxed_in": "r²SCAN", "starting_structure": "a calculated one from the Materials Project"}, "values": {"electronic_permittivity": 3.8, "refractive_index": 1.95, "principal_refractive_indices": [1.923, 1.926, 1.998], "birefringence": 0.075, "reflectance_below_the_gap": 0.104, "electronic_polarisability_Å3_per_formula_unit": 10.1, "electronic_permittivity_tensor": [[3.92, 0, -0.12], [0, 3.7, 0], [-0.12, 0, 3.78]], "born_charges_e": [{"site": "Nd", "mean": 3.91, "tensor": [[3.91, 0, 0.16], [0, 3.96, 0], [0.22, 0, 3.84]]}, {"site": "O1", "mean": -2.51, "tensor": [[-2.58, 0, 0.07], [0, -2.63, 0], [0.02, 0, -2.3]]}, {"site": "O2", "mean": -1.4, "tensor": [[-1.33, 0, -0.24], [0, -1.33, 0], [-0.24, 0, -1.54]]}]}, "ground_state": {"method": "r²SCAN", "program": "our DFT code", "energy_above_hull_meV_per_atom": 0, "magnetic_order_without_4f_moments": "none"}, "notes_on_the_results": {"notes": ["The field's first k-mesh was too coarse, so HSE06's response is from a finer one."]}, "run_times": {"this_property": ["Our DFT code, HSE06 single point (6 atoms, 30 k-points): 24 s on 16 vCPUs (Intel Xeon).", "Our DFT code, HSE06 DFPT permittivity and Born charges with their ground state, 2 runs (6 atoms): 73 s (30 k-points) and 5.3 min (108 k-points) on 16 vCPUs (Intel Xeon).", "Together these used 1.8 vCPU-hours."]}}